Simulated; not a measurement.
{"formula": "Ag8TeSe2", "space_group": "Cm", "property": "plasma frequency and Fermi velocity", "method": {"name": "r²SCAN", "program": "The DFT code and BoltzTraP2 26.3.1", "known_error": "In our tests on 28 metals, its plasma frequencies missed the measured ones by 13% in the median and were mostly too high, most of all in the magnets Fe and FeSn, at 1.7 and 2.6 times the measured."}, "notes": ["BoltzTraP2 interpolated the bands from 698 irreducible k-points. The sums over the Fermi surface are at 300 K, without spin–orbit coupling. The plasma frequency is Drude's, unscreened. All electrons are taken to have one mean free path λ, which isn't calculated. Correlations that make electrons heavier are left out.", "The remaining notes are on the crystal's structure and ground state.", "r²SCAN puts Cu's and Ag's filled d levels too high, so such a compound's gap is typically 0.6 to 1.1 eV too narrow, and can close."], "caution": "Some of these results are doubtful; see the notes after them.", "values": {"plasma_frequency_eV": 0.87, "rms_fermi_velocity_1e5_m_per_s": 2.64, "resistivity_times_mean_free_path_1e-16_ohm_m2": 187, "lowest_plasma_frequency_eV": 0.78, "highest_plasma_frequency_eV": 0.96, "resistivity_times_mean_free_path_along_best_axis_1e-16_ohm_m2": 159, "resistivity_times_mean_free_path_along_worst_axis_1e-16_ohm_m2": 224}, "structure": {"cell": {"a": 7.684, "b": 15.16, "c": 4.364, "beta": 114.86}, "sites": [["Ag", "2a", 0, 0, 0], ["Ag", "2a", 0.2781, 0, 0.7041], ["Ag", "4b", 0.007, 0.1428, 0.5043], ["Ag", "4b", 0.2122, 0.3623, 0.7892], ["Ag", "4b", 0.3126, 0.1142, 0.2271], ["Te", "2a", 0.7051, 0, 0.2565], ["Se", "4b", 0.3818, 0.2118, 0.7687]], "relaxed_in": "r²SCAN", "starting_structure": "a calculated one from the Alexandria database"}, "ground_state": {"method": "r²SCAN", "program": "dft", "energy_above_hull_meV_per_atom": 60, "magnetic_order": "none"}, "notes_on_the_results": {"notes": ["The plasma frequency is 0.96 eV at 6° from [10−1], 0.86 along b and 0.78 at 27° from [101], with a root mean square of 0.87. On their own k-mesh, these sums have 0.086 states per eV and atom at the Fermi level.", "The resistivity times λ is 159 × 10⁻¹⁶ Ω m² at 16° from a, 188 along b and 224 at 16° from the normal to the ab plane, with a harmonic mean of 187.", "In this method it has few carriers, whose number rests on a slight overlap of the bands, so these figures are only rough.", "The remaining notes are on the crystal's structure and ground state.", "The crystal's relaxation moved far from the starting structure."]}, "run_times": {"this_property": ["r²SCAN single point with band energies, 5 runs (11 atoms, 225 k-points): from 31 s (bands at 100 k-points) to 68 s (bands at 698 k-points) on 16 vCPUs (Intel Xeon), summing to 4.5 min.", "BoltzTraP2, band interpolation and Boltzmann transport, 3 runs (11 atoms, 3 bands): from 3 s (100 irreducible k-points) to 4 s (698 irreducible k-points) on 4 vCPUs (AMD EPYC), summing to 10 s.", "Together these used 73 vCPU-minutes."]}}